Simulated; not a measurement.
{"formula": "AgAl4", "space_group": "I4/mmm", "property": "optical response and colour of a metal", "method": {"name": "r²SCAN", "program": "dft", "known_error": "In our tests on 21 metals, its reflectance near 633 nm missed the measured one by 4 percentage points in the median, but by 19 to 28 in copper, TiN and AuAl₂, and in an earlier test by 38 in VN."}, "notes": ["The spectrum is that of independent particles, without local fields or spin–orbit coupling. The free electrons' damping isn't calculated, but taken as 0.1 eV. The transitions between bands are smeared by 0.1 eV, and their lifetimes, which would smooth peaks and dips, are left out.", "A reflectance is a flat surface's at normal incidence, and the colour is that of its mirror reflection in daylight. They and ε are means over polarisations. The film is free-standing and has that mean ε, and the sunlight is AM1.5G. The sphere is far smaller than the wavelength, and a value for a range is a mean over photon energy. The dip is the lowest clear local minimum from 390 to 750 nm, and its place is only rough.", "r²SCAN puts the filled d bands of Ag too high, so any transitions from them begin too low, in a true metal by some tenths of an eV.", "The lowest plasmon is taken as the first energy at which ε₁ rises through zero with an ε₂ under 2, or under 5 if that zero is sharp. The strongest peak of energy loss can lie far higher. Over 8 eV ε₁ often grazes zero, so the plasmon can be many eV wide, and another zero could have counted. Its energy hasn't been tested against measurement."], "caution": "The crystal's structure or ground state is in some doubt; see the notes after the results.", "values": {"unscreened_plasma_energy_of_free_electrons_eV": 9.2, "least_unscreened_plasma_energy_over_polarisations_eV": 7.28, "polarisation_of_plasmon_and_onset": "across c", "lowest_plasmon_eV": 15.35, "interband_onset_eV": null, "reflectance_percent": {"450 nm": 86, "550 nm": 82, "633 nm": 80, "650 nm": 80}, "permittivity_at_633_nm": {"ε1": -33, "ε2": 34}, "dip_in_reflectance": {"wavelength_nm": 700, "reflectance_percent": 80}, "interband_ε2": {"0.5 eV": 132, "0.75 eV": 101, "1 eV": 61, "1.25 eV": 36, "1.5 eV": 36, "2 eV": 32, "3 eV": 9.8, "5 eV": 1.8}, "plasmonic_quality_−ε1/ε2_at_633_nm": 0.97, "colour_CIELAB": {"L*": 93, "a*": 0, "b*": -3, "C*": 3}, "sunlight_absorbed_by_an_opaque_piece_percent": 15, "daylight_through_a_10_nm_film_percent": 9, "width_of_hyperbolic_range_eV": 0.0, "absorption_of_a_small_sphere_in_water_um2_per_um3": {"400 to 700 nm": 4.4, "700 to 1350 nm": 1.5}, "mean_interband_ε2_from_800_to_2500_nm": 70}, "structure": {"cell": {"a": 2.864, "c": 19.718}, "sites": [["Ag", "2a", 0, 0, 0], ["Al", "4e", 0, 0, 0.2003], ["Al", "4e", 0, 0, 0.3992]], "relaxed_in": "r²SCAN", "starting_structure": "a calculated one from the Alexandria database"}, "ground_state": {"method": "r²SCAN", "program": "dft", "energy_above_hull_meV_per_atom": 26, "magnetic_order": "none"}, "notes_on_the_results": {"notes": ["The free electrons' plasma energy is 9.20 eV (10.0 across c and 7.3 along c). The plasmon is given for light polarised across c, where the crystal conducts best. With the transitions between bands, the lowest plasmon lies at 15.35 eV, where that polarisation's ε₁ rises through zero and ε₂, with the free electrons' part, is 0.36.", "For light polarised across c, the ε₂ of the transitions between bands is already over 1 at 0.3 eV, the lowest energy that is looked at, so no onset is given. A clear window, in which it stays under 1 just above the plasmon, is looked for only where the plasmon lies under 5 eV.", "At 633 nm, depending on the polarisation, it reflects 83% across c and 75% along c, a contrast of 7 points by the unrounded values.", "The absorption of a small sphere of it in water has no strong, clear peak between 0.5 and 5 eV, but rises to 59 μm² per μm³ by 5 eV. The sphere's plasmon needs ε₁ near −3.5 and a small ε₂.", "The remaining notes are on the crystal's structure and ground state.", "Another structure of this formula, one from Alexandria in space group R-3m, lies 16 meV per atom below the crystal."]}, "run_times": {"this_property": ["r²SCAN single point with independent-particle optics (5 atoms, 675 k-points, 43 bands, k·p interpolation between the k-points): 18 s on 4 vCPUs (AMD EPYC)."]}}